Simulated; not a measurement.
{"formula": "Ti6Be23", "space_group": "Fm-3m", "property": "plasma frequency and Fermi velocity", "method": {"name": "r²SCAN", "program": "The DFT code and BoltzTraP2 26.3.1", "known_error": "In our tests on 28 metals, its plasma frequencies missed the measured ones by 13% in the median and were mostly too high, most of all in the magnets Fe and FeSn, at 1.7 and 2.6 times the measured."}, "notes": ["BoltzTraP2 interpolated the bands from 35 irreducible k-points. The sums over the Fermi surface are at 300 K, without spin–orbit coupling. The plasma frequency is Drude's, unscreened. All electrons are taken to have one mean free path λ, which isn't calculated. Correlations that make electrons heavier are left out.", "These are the figures of the magnetic order that is given, and can change much with that order."], "caution": "The crystal's structure or ground state is in some doubt; see the notes after the results.", "values": {"plasma_frequency_eV": 2.6, "rms_fermi_velocity_1e5_m_per_s": 2.91, "resistivity_times_mean_free_path_1e-16_ohm_m2": 24.9, "spin_polarisation_of_current_percent": 2}, "structure": {"cell": {"a": 10.421}, "sites": [["Ti", "24e", 0.3036, 0, 0], ["Be", "4a", 0, 0, 0], ["Be", "24d", 0, 0.25, 0.25], ["Be", "32f", 0.124, 0.124, 0.124], ["Be", "32f", 0.3251, 0.3251, 0.3251]], "relaxed_in": "r²SCAN", "starting_structure": "a calculated one from the Alexandria database"}, "ground_state": {"method": "r²SCAN", "program": "dft", "energy_above_hull_meV_per_atom": 7, "magnetic_order": "ferromagnetic"}, "notes_on_the_results": {"notes": ["The mean plasma frequency is 1.86 eV for the majority spin and 1.83 eV for the minority spin, which add in squares. In these sums the two spins have 0.22 and 0.08 states per eV and atom, with root-mean-square velocities of 2.45 and 3.87 × 10⁵ m/s. With one relaxation time, the current's spin polarisation is 2%, in favour of the majority spin.", "The remaining notes are on the crystal's structure and ground state.", "DFT often gives a metal weak moments that the real one lacks, so this one's may not be real."]}, "run_times": {"this_property": ["r²SCAN single point with band energies, 3 runs (29 atoms, 8×8×8 k-mesh, spin-polarised): from 8 s (bands at 35 k-points) to 47 s (bands at 320 k-points) on 16 vCPUs, summing to 65 s.", "BoltzTraP2, band interpolation and Boltzmann transport, 2 runs (29 atoms): 7 s (16 bands, 20 irreducible k-points) and 8 s (17 bands, 35 irreducible k-points) on 4 vCPUs (AMD EPYC).", "Together these used 18 vCPU-minutes."]}}